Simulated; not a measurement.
{"formula": "C16H10CuN12", "space_group": "P-1", "property": "effective masses", "method": {"name": "r²SCAN+rVV10 without spin–orbit coupling or phonons, as the bare bands' conductivity masses, averaged over each edge's carriers at 300 K", "program": "The DFT code and BoltzTraP2 26.3.1"}, "notes": ["A carrier's mass is the harmonic mean over directions.", "The distance to the next band is the least at one k-point, among the states within 0.1 eV of the edge.", "A density-of-states mass is that of one band with both spins which would hold as many carriers.", "The moments are held in their order, which a real crystal may have lost at 300 K. Another order, even of nearly the same energy, can halve or double a heavy mass.", "Values are capped at 50 mₑ. A heavier mass is only rough, and the interpolation's noise can make it far too light.", "Coordinates of k are in the reciprocal axes of the conventional cell.", "The remaining notes are on the crystal's structure and ground state.", "Without a U, the gap in r²SCAN+rVV10 of a compound with moments on an open d shell can be several times too narrow.", "r²SCAN+rVV10 can choose the wrong magnetic order, or give one to a crystal that really has none."], "caution": "Some of these results are doubtful; see the notes after them.", "values": {"electron_mass_mₑ": "over 50", "electron_masses_by_direction_mₑ": {"at 14° from a": 37, "at 19° from the normal to the ac plane": "over 50", "at 3° from the normal to the ab plane": "over 50"}, "electron_density_of_states_mass_mₑ": 12, "effective_density_of_conduction_states_at_300_K_per_cm3": 1e+21, "conduction_bottom_at": "near k = (0.42, 0.19, −0.24)", "distance_to_the_next_conduction_band_of_its_spin_eV": 0.01, "distance_to_the_conduction_bottom_of_the_other_spin_eV": 1.07, "hole_mass_mₑ": 16, "hole_masses_by_direction_mₑ": {"at 7° from a": 7.8, "at 28° from [01−1]": 31, "at 12° from [111]": 36}, "hole_density_of_states_mass_mₑ": 8.8, "effective_density_of_valence_states_at_300_K_per_cm3": 6.6e+20, "valence_top_at": "near k = (0.12, −0.43, 0.2)", "distance_to_the_next_valence_band_of_its_spin_eV": 0.0, "distance_to_the_valence_top_of_the_other_spin_eV": 0.03}, "structure": {"cell": {"a": 7.609, "b": 8.148, "c": 13.977, "alpha": 95.76, "beta": 99.96, "gamma": 104.87}, "sites": [["Cu", "2i", 0.2727, 0.2409, 0.1052], ["C", "2i", -0.0086, 0.553, 0.8927], ["C", "2i", 0.0764, 0.0577, 0.7188], ["C", "2i", 0.1533, 0.0722, 0.8874], ["C", "2i", 0.167, 0.736, 0.5496], ["C", "2i", 0.1874, 0.6419, 0.4662], ["C", "2i", 0.2091, 0.6834, 0.6405], ["C", "2i", 0.2515, 0.4977, 0.4775], ["C", "2i", 0.2712, 0.391, 0.3926], ["C", "2i", 0.2712, 0.5377, 0.644], ["C", "2i", 0.3238, 0.1848, 0.3011], ["C", "2i", 0.2886, 0.5626, 0.8851], ["C", "2i", 0.3642, 0.0358, 0.2553], ["C", "2i", 0.3754, 0.9017, 0.1036], ["C", "2i", 0.4272, 0.9145, 0.3036], ["C", "2i", 0.4374, 0.7743, 0.146], ["C", "2i", 0.4656, 0.7826, 0.2474], ["N", "2i", 0.0451, 0.0963, 0.6403], ["N", "2i", 0.1291, 0.4064, 0.0781], ["N", "2i", 0.1052, 0.9925, 0.7989], ["N", "2i", 0.1113, 0.4939, 0.8574], ["N", "2i", 0.1993, 0.1247, 0.9713], ["N", "2i", 0.2595, 0.4311, 0.3027], ["N", "2i", 0.2911, 0.3025, 0.247], ["N", "2i", 0.3097, 0.2351, 0.3938], ["N", "2i", 0.2945, 0.447, 0.5648], ["N", "2i", 0.3187, 0.1368, 0.47], ["N", "2i", 0.3407, 0.0304, 0.1567], ["N", "2i", 0.4507, 0.6141, 0.9016], ["H", "2i", 0.1137, 0.8466, 0.544], ["H", "2i", 0.1501, 0.6754, 0.3938], ["H", "2i", 0.1993, 0.0364, 0.4506], ["H", "2i", 0.1918, 0.7521, 0.7072], ["H", "2i", 0.3038, 0.4913, 0.7129], ["H", "2i", 0.3093, 0.215, 0.5302], ["H", "2i", 0.3531, 0.9022, 0.0249], ["H", "2i", 0.4474, 0.9257, 0.3828], ["H", "2i", 0.463, 0.6719, 0.0997], ["H", "2i", 0.5157, 0.6868, 0.2831]], "relaxed_in": "r²SCAN+rVV10", "starting_structure": "a measured one from the Crystallography Open Database"}, "ground_state": {"method": "r²SCAN+rVV10", "program": "dft", "energy_above_hull_meV_per_atom": 301, "magnetic_order": "ferromagnetic", "kind_of_order_is_decided_in_this_method": false}, "notes_on_the_results": {"notes": ["Electrons, whose edge lies at a point near k = (0.42, 0.19, −0.24): 36.9 mₑ at 14° from a, 190 at 19° from the normal to the ac plane and 1400 at 3° from the normal to the ab plane, with a harmonic mean of 91. Their density-of-states mass, that of one band with both spins which would hold as many carriers as all their valleys do, is 12.0 mₑ. At the edge's own wavevector, the next band of its spin lies 0.03 eV higher. Among the states within 0.1 eV of the edge, that vertical distance falls to about 0.01 eV. The other spin's edge lies about 1.07 eV higher.", "HSE06 puts the conduction bottom at zone-boundary point k = (0.5, 0, −0.5), so the electrons' masses may differ from these.", "HSE06 puts the valence top near k = (0.33, −0.5, 0), so the holes' masses may differ from these.", "The gap of these bands, 1.68 eV, is well under HSE06's, 3.53, but HSE06 can overstate the gaps of such compounds, so either may be the nearer.", "The remaining notes are on the crystal's structure and ground state.", "The magnetic order is undecided, since the lowest states are too close to rank with confidence."], "on_the_method": {"known_error": "We have no test on magnets or on bands as narrow as its electrons' and holes', whose masses depend strongly on the functional, and whose real carriers often hop as small polarons."}}, "run_times": {"this_property": ["r²SCAN+rVV10 single point with band energies, 6 runs (78 atoms, 64 k-points, spin-polarised): from 60 s (bands at 2 k-points) to 4.0 min (bands at 320 k-points) on 16 vCPUs (AMD EPYC), summing to 15 min.", "BoltzTraP2, band interpolation and Boltzmann transport (78 atoms, 14 bands, 357 irreducible k-points): 6 s on 4 vCPUs (AMD EPYC).", "Together these used 4.0 vCPU-hours."]}}